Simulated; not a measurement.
{"formula": "Y3SnS6", "space_group": "Cmc2_1", "property": "Mössbauer parameters", "of": {"nucleus": "119Sn"}, "method": {"name": "r²SCAN", "program": "dft", "known_error": "In our tests its isomer shifts missed 27 measured ones by 0.12 mm/s on average, and its splittings were typically a quarter off, and too large for tin(II)."}, "notes": ["The parameters are for atoms at rest. Velocities are for the γ ray of 23.87 keV. The splitting has the sign of eQVzz, for the excited level's tabulated quadrupole moment Q of −132 mb (Stone, IAEA, INDC(NDS)-0833, 2021).", "The isomer shift is against CaSnO₃ or SnO₂, from the density at the nucleus by a straight line that is fitted to the measured shifts of 27 sites. How well it ranks similar crystals hasn't been tested.", "Spin–orbit coupling is left out, which can move the gradients at and beside Sn. In our tests it moved some heavy elements' by next to nothing, and Bi's in Bi₂Se₃ by over half."], "caution": "The crystal's structure or ground state is in some doubt; see the notes after the results.", "values": {"sites": {"Sn": {"isomer_shift_mm_per_s": 2.39, "quadrupole_splitting_mm_per_s": -0.48, "Vzz_1e21_V_per_m2": 5.36, "asymmetry": 0.7, "Vzz_axis": "along a"}}}, "structure": {"cell": {"a": 10.649, "b": 13.264, "c": 6.684}, "sites": [["Y", "4a", 0, 0.0961, 0], ["Y", "8b", 0.1877, 0.397, 0.0985], ["Sn", "4a", 0, 0.3283, 0.6093], ["S", "4a", 0, 0.2695, 0.2461], ["S", "4a", 0, 0.4903, 0.8656], ["S", "8b", 0.1648, 0.0304, 0.2951], ["S", "8b", 0.1649, 0.2363, 0.8073]], "relaxed_in": "r²SCAN", "starting_structure": "a calculated one from the Alexandria database"}, "ground_state": {"method": "r²SCAN", "program": "dft", "energy_above_hull_meV_per_atom": 68, "magnetic_order": "none"}, "notes_on_the_results": {"notes": ["By Löwdin's projections, Sn's valence shell holds 1.50 s and 1.87 p electrons, of which the p orbital along the axis of Vzz holds 0.57 electrons, and the two across it 0.65 each on average. These counts move charge from anions to cations, so they compare only between sites with like neighbours, and to about 0.03 electron. In our tests an imbalance of under 0.2 electron followed the gradient poorly. In a few test crystals an s electron was worth about +3.6 mm/s of shift, and a p electron −0.4.", "The remaining notes are on the crystal's structure and ground state.", "The ground state's bands, in r²SCAN, touch or overlap only slightly, and that functional can close a real gap."]}, "run_times": {"this_property": ["r²SCAN single point with electric field gradients, 2 runs (20 atoms): 13 s (192 k-points) and 24 s (448 k-points) on 16 vCPUs (AMD EPYC).", "r²SCAN single point (20 atoms, 192 k-points): 32 s on 16 vCPUs (Intel Xeon).", "Together these used 18 vCPU-minutes."]}}